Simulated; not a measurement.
{"formula": "CaLaON", "space_group": "Pbcm", "property": "refractive index and optical absorption", "method": {"name": "r²SCAN by independent particles, moved to HSE06's gap, without excitons, local fields, phonons or spin–orbit coupling", "program": "dft", "known_error": "In our tests on 54 crystals with direct gaps over 1.2 eV, it missed the refractive index measured below the gap by 3% on average, while Abbe numbers were about a quarter too high, and absorption near the edge was often only half the measured."}, "notes": ["r²SCAN misplaces the f levels of La, so the transitions from or to them are unreliable.", "The onsets share the error of HSE06's gap. In our tests on 150 semiconductors to which it gave 1 to 4 eV, HSE06 missed the measured gap by 0.3 eV on average, and was up to about 1 eV too narrow in ionic ones.", "Coordinates of k are in the reciprocal axes of the conventional cell.", "The remaining notes are on the crystal's structure and ground state.", "The crystal's relaxation began in space group Pca2_1 with 16 atoms in the primitive cell, and ended within 0.03 Å of the higher symmetry of space group Pbcm.", "The gap in r²SCAN is typically 20 to 30% too narrow, by our tests."], "caution": "Some of these results are doubtful; see the notes after them.", "structure": {"cell": {"a": 8.786, "b": 6.727, "c": 5.109}, "sites": [["Ca", "4d", 0.1149, 0.0765, 0.25], ["La", "4d", 0.3641, 0.5592, 0.25], ["O", "4d", 0.111, 0.4135, 0.25], ["N", "4d", 0.3663, 0.9185, 0.25]], "relaxed_in": "r²SCAN", "starting_structure": "a calculated one from the Open Quantum Materials Database"}, "values": {"refractive_index_at_long_wavelengths": 2.21, "electronic_permittivity": 4.88, "refractive_index_at_589_nm": 2.37, "refractive_index_at_589_nm_by_polarisation": {"along a": 2.2, "along b": 2.49, "along c": 2.4}, "birefringence_at_long_wavelengths": 0.182, "birefringence_at_589_nm": 0.287, "abbe_number": null, "onset_of_direct_absorption_at_1_per_μm_eV": 2.4, "onset_above_band_gap_eV": 0.42, "onset_of_direct_absorption_at_10_per_μm_eV": 3.18, "direct_absorption_at_589_nm_per_μm": 0.055, "efficiency_of_an_ideal_solar_cell_0.5_μm_thick_by_direct_absorption_percent": 12.3}, "ground_state": {"method": "r²SCAN", "program": "dft", "energy_above_hull_meV_per_atom": 106, "magnetic_order": "none"}, "notes_on_the_results": {"notes": ["Every transition is moved up by 0.72 eV, which makes the least direct gap 1.98 eV, as in HSE06. That is also its band gap, to within 0.02 eV.", "The transition across r²SCAN's least direct gap, at the zone-boundary point k = (0.5, 0, 0), is forbidden or nearly so: its Kane energy 2|p|²/m is under 0.01 eV. The first transition at that point whose mean Kane energy is 1 eV or more lies 1.60 eV higher.", "Direct absorption that is under 1 per μm, but can still matter in a thick piece, begins at the least direct gap of 1.98 eV.", "Some polarisation reaches 1 per μm at 2.31 eV, and at 2.66 eV all of them do, a spread of 0.36 eV. By axis, it is first reached at 2.64 eV along a, 2.31 eV along b and 2.66 eV along c.", "Up to 9 eV, the mean ε₂, smoothed by 0.1 eV, has a peak of 4.7 at 6.2 eV.", "Light of 589 nm lies above the direct gap, so the index there is the real part of a complex one, which we haven't tested and which can change fast with the wavelength. The mean index rises by 0.1571 from 656 to 486 nm, for an Abbe number of 8.7, which doesn't count, since the crystal absorbs at or near those wavelengths.", "Sunlight (AM1.5G) offers 15.2 mA/cm² above the band gap of 1.97 eV, of which a film 500 nm thick on a mirror, with no reflection at its front, absorbs 8.0. With only the radiative loss of a perfect absorber with that gap, a film's efficiency would be 12.3%."]}, "run_times": {"this_property": ["HSE06 single point with band energies (16 atoms, 64 k-points, bands at 1 k-point): 49 s on 16 vCPUs (Intel Xeon).", "r²SCAN single point with independent-particle optics (16 atoms, 72 k-points, 36-point k-mesh for the optics, 192 bands, k·p interpolation between the k-points): 2.0 min on 4 vCPUs (Intel Xeon).", "r²SCAN single point with independent-particle optics (16 atoms, 72 k-points, 1 k-point for the optics, 91 empty bands): 36 s on 4 vCPUs (Intel Xeon).", "Together these used 24 vCPU-minutes."]}}